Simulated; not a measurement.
{"formula": "CuFeCr4S8", "space_group": "F-43m", "property": "lattice thermal conductivity", "of": {"temperature_K": 600}, "method": {"name": "the phonons' Boltzmann equation with three-phonon, four-phonon and isotope scattering but none by spins, and wave-like tunnelling between branches, on forces from r²SCAN", "program": "The DFT code, phono3py 4.13 and FourPhonon 1.3, with our own scripts for the force constants", "known_error": "In our test of r²SCAN near 300 K on 44 crystals that are bonded in three dimensions, it lay typically 13% above single crystals' measured values and 50% above polycrystals', and one in ten was off by a factor of 2. None of those was a metal or a magnet, or held hydrogen."}, "notes": ["The conductivity is a mean over directions, for the perfect lattice as it is at 0 K, whether or not that survives to this temperature.", "The force constants were fitted to the forces in 56 randomly displaced supercells, without the long-range forces of Born charges, for which the crystal's gap in r²SCAN is too narrow.", "The forces are those of the ferrimagnetic state that was calculated, at 0 K. Heat that the spins carry is left out, and so is their scattering of phonons. That scattering would lower the lattice's part, above all where the spins are disordered. In our test at 300 K, MnF₂, MnO and MnTe, and NiO and Fe₂O₃ with a U, came out at 0.7 to 1.4 times their measured conductivities, but Cr₂O₃ at 3.4 times.", "The strongest bonds set the cubic forces' share, which says little of a loosely held atom.", "The carriers' medians are weighted by the heat that each mode carries, and that of the free path needn't be the product of the other two. These medians follow whichever modes still carry the heat, so more scattering can raise them.", "Branches are counted from the lowest at each wavevector.", "The phonons' mesh has 729 wavevectors, and a listed mode's share of the heat is that of all its equivalent wavevectors together. The modes nearest Γ also stand for the longer waves that the mesh misses, so their shares, and those of the lowest frequencies, depend on the mesh.", "Tunnelling between branches is in the conductivity, and is left out of the shares of the heat and of the medians.", "The grains' walls are taken to scatter every phonon.", "An element's sites are numbered in the order in which the structure lists them.", "The heat capacity and the diffusivity too are the vibrations' alone.", "Wavevectors q are in the reciprocal axes of the conventional cell.", "The remaining notes are on the crystal's structure and ground state.", "r²SCAN's large moments can open a gap in a chalcogenide or pnictide of Fe, Co or Ni that is really a metal, as FeSe is, though a real gap may also be over twice as wide.", "r²SCAN can choose the wrong magnetic order, or give one to a crystal that really has none."], "values": {"conductivity_W_per_m_K": 6.4, "isotopically_pure_conductivity_W_per_m_K": 6.4, "conductivity_in_100_nm_grains_W_per_m_K": 3.8, "frequency_below_which_heat_is_carried_in_100_nm_grains_cm-1": {"50%": 75, "90%": 167}, "percent_of_heat_by_the_lowest_three_branches_in_100_nm_grains": 77, "lattice_thermal_diffusivity_mm2_per_s": 2.8, "isochoric_heat_capacity_MJ_per_m3_K": 2.31, "heat_carriers": {"median_free_path_nm": 58, "median_speed_km_per_s": 3.2, "median_lifetime_ps": 14, "percent_of_heat_capacity_that_carries_half_the_heat": 0.65}, "frequency_below_which_heat_is_carried_cm-1": {"50%": 56, "90%": 149}, "percent_of_heat_by_frequency_cm-1": {"0 to 40": 24, "40 to 60": 29, "60 to 80": 19, "80 to 100": 12, "100 to 120": 4, "120 to 140": 1, "140 to 160": 4, "160 to 180": 3, "over 180": 5}, "percent_of_heat_by_branch": {"1": 29, "2": 36, "3": 21, "4": 1, "5": 0, "6": 0, "7 to 42": 12}, "modes_that_carry_the_most_heat": [{"branch": 3, "at": "q = (1/9, 1/9, 1/9)", "equivalent_wavevectors": 8, "frequency_cm-1": 41, "speed_km_per_s": 6.2, "lifetime_ps": 32, "percent_of_heat": 6.8}, {"branch": 1, "at": "q = (2/9, 0, 0)", "equivalent_wavevectors": 6, "frequency_cm-1": 26, "speed_km_per_s": 3.4, "lifetime_ps": 110, "percent_of_heat": 5.0}, {"branch": 2, "at": "q = (2/9, 0, 0)", "equivalent_wavevectors": 6, "frequency_cm-1": 26, "speed_km_per_s": 3.4, "lifetime_ps": 110, "percent_of_heat": 5.0}, {"branch": 1, "at": "q = (1/9, 1/9, 1/9)", "equivalent_wavevectors": 8, "frequency_cm-1": 21, "speed_km_per_s": 3.2, "lifetime_ps": 74, "percent_of_heat": 4.3}, {"branch": 2, "at": "q = (1/9, 1/9, 1/9)", "equivalent_wavevectors": 8, "frequency_cm-1": 21, "speed_km_per_s": 3.2, "lifetime_ps": 74, "percent_of_heat": 4.3}, {"branch": 2, "at": "q = (1/3, 1/9, 1/9)", "equivalent_wavevectors": 24, "frequency_cm-1": 42, "speed_km_per_s": 3.2, "lifetime_ps": 36, "percent_of_heat": 4.2}, {"branch": 2, "at": "q = (2/9, 2/9, 0)", "equivalent_wavevectors": 12, "frequency_cm-1": 37, "speed_km_per_s": 3.4, "lifetime_ps": 51, "percent_of_heat": 3.9}, {"branch": 3, "at": "q = (1/3, 1/9, 1/9)", "equivalent_wavevectors": 24, "frequency_cm-1": 75, "speed_km_per_s": 5.6, "lifetime_ps": 8.3, "percent_of_heat": 3.1}], "heat_capacity_weighted_anharmonic_linewidth_percent_of_frequency": 1.7, "cubic_forces_at_classical_thermal_displacements_percent_of_harmonic": 24, "four_phonon_percent_of_heat_carrying_phonons_scattering": 10, "tunnelling_percent_of_conductivity": 4}, "structure": {"cell": {"a": 9.907}, "sites": [["Cu", "4a", 0, 0, 0], ["Fe", "4c", 0.25, 0.25, 0.25], ["Cr", "16e", 0.6272, 0.6272, 0.6272], ["S", "16e", 0.3826, 0.3826, 0.3826], ["S", "16e", 0.8669, 0.8669, 0.8669]], "relaxed_in": "r²SCAN", "starting_structure": "a measured one from the Crystallography Open Database"}, "ground_state": {"method": "r²SCAN", "program": "dft", "energy_above_hull_meV_per_atom": 0, "magnetic_order": "ferrimagnetic"}, "notes_on_the_results": {"notes": ["The conductivity would be 11% higher without four-phonon scattering, and 1% lower in the relaxation-time approximation.", "Our own correction for the longest sound waves, which phono3py's mesh samples poorly, gives 14% of the conductivity.", "Tunnelling isn't calculated again for the mean values without four-phonon scattering, with one isotope of each element and in grains, but is held at 0.25 W/(m K).", "By the fitted force constants, the lowest optical mode at Γ is 126 cm⁻¹, with 75% of its kinetic energy on Cu and 13% on S; and the lowest mode of the waves that double the cell, at L, is 77 cm⁻¹, moving the atoms mostly across the wavevector, with 42% of its kinetic energy on S (23% on S2 and 19% on S1), 39% on Cr and 15% on Cu.", "A separate calculation of its harmonic spectrum, by frozen waves, found no imaginary mode at its own wavevectors."]}, "run_times": {"this_property": ["Drawing of randomly displaced supercells: 1 s on 4 vCPUs (Intel Xeon).", "r²SCAN single point, 60 runs (spin-polarised): from 37 s (42 atoms, 24 k-points) to 4.6 min (70 atoms, 50 k-points) on 16 vCPUs (AMD EPYC), summing to 82 min.", "phono3py and FourPhonon, phonon Boltzmann transport with three-phonon scattering and randomly sampled four-phonon processes, after a fit of force constants to given forces (14 atoms, 729 three-phonon q-points): 70 s on 16 vCPUs (Intel Xeon).", "Together these used 22 vCPU-hours."]}}